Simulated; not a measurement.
{"series": "Core levels after adsorption of OHx on bare InP(110)", "what_changes": "the number of H", "about": "These values are gathered from the members' own records, and the series may have further members that aren't given here. A pair of members is compared in the methods that have both. The methods disagree on it if two put it in opposite orders, each by more than any stated margin, and it's otherwise too close to tell if one is within that margin. Signs are counted likewise. A percentage is null where the mean size is within the margin. Agreement between methods doesn't show that they're right.", "quantities": [{"quantity": "O 1s binding energy from the clean face's vacuum level, in eV", "methods_and_checks": ["Plane-wave PAW DFT in VASP 6.6.1, as the difference of total energies with and without a core hole, corrected on a surface for the hole's periodic images. Each functional takes the same structure, which r²SCAN+rVV10 in our DFT code relaxed, mostly from a learned potential's proposal. Each element's binding energies are tied to one measured line, so the functionals' agreement on their size shows little, and it's their changes between members that test them. The runs have a frozen core, and on our test molecules r²SCAN's 2p shifts of Al, Si, P and S were on average 6 to 7% larger than all-electron PySCF's, by up to 0.6 eV, and some metals' were off by as large a share or more. A small shift whose initial- and final-state parts nearly cancel can be off by a larger one. A member with unlike atoms of an element gives the sort that its note names. Unless the quantity names an element, that atom can be of another element from one member to the next, as the one that binds comes first. Outside metals each face has its own zero, its vacuum level, so a change of binding energy between faces includes that of their potentials, and spectra wouldn't show it as it stands. Members can differ in their site and coverage, and their own records have the known errors."], "members": [{"member": "O", "note": "1s of O, bonded to P of the surface; its sort is unchecked against measurements", "r²SCAN": 534.0, "HSE06": 533.81, "PBEsol": 534.16}, {"member": "H2O", "note": "1s of O in H2O, bonded to 2 H, and to In of the surface; its sort is unchecked against measurements", "r²SCAN": 538.29, "HSE06": 538.27, "PBEsol": 538.13}], "agreement": {"margin": 0.1, "all methods": {"on_each_member's_sign": {"agree": 2, "disagree": 0}, "on_each_pair's_order": {"agree": 1, "disagree": 0}}, "HSE06 against r²SCAN": {"on_each_member's_sign": {"agree": 2, "disagree": 0}, "on_each_pair's_order": {"agree": 1, "disagree": 0}, "mean_difference": -0.105, "mean_absolute_difference_as_percent_of_the_mean_size": 0.0, "mean_absolute_difference_in_changes_between_members_as_percent_of_their_mean_size": 4.0}, "PBEsol against r²SCAN": {"on_each_member's_sign": {"agree": 2, "disagree": 0}, "on_each_pair's_order": {"agree": 1, "disagree": 0}, "mean_difference": 0.0, "mean_absolute_difference_as_percent_of_the_mean_size": 0.0, "mean_absolute_difference_in_changes_between_members_as_percent_of_their_mean_size": 7.5}}}, {"quantity": "shift from the substrate's own line, of a surface atom that the species has changed, in eV", "methods_and_checks": ["Plane-wave PAW DFT in VASP 6.6.1, as the difference of total energies with and without a core hole, corrected on a surface for the hole's periodic images. Each functional takes the same structure, which r²SCAN+rVV10 in our DFT code relaxed, mostly from a learned potential's proposal. Each element's binding energies are tied to one measured line, so the functionals' agreement on their size shows little, and it's their changes between members that test them. The runs have a frozen core, and on our test molecules r²SCAN's 2p shifts of Al, Si, P and S were on average 6 to 7% larger than all-electron PySCF's, by up to 0.6 eV, and some metals' were off by as large a share or more. A small shift whose initial- and final-state parts nearly cancel can be off by a larger one. A member with unlike atoms of an element gives the sort that its note names. Unless the quantity names an element, that atom can be of another element from one member to the next, as the one that binds comes first. Outside metals each face has its own zero, its vacuum level, so a change of binding energy between faces includes that of their potentials, and spectra wouldn't show it as it stands. Members can differ in their site and coverage, and their own records have the known errors."], "members": [{"member": "O", "note": "2p3/2 of surface P bonded to 3 In, and to O of the species; its sort is unchecked against measurements", "r²SCAN": 1.28, "HSE06": 1.25, "PBEsol": 1.17}, {"member": "H2O", "note": "3d5/2 of surface In bonded to 3 P, and to O of the species; its sort is unchecked against measurements", "r²SCAN": 0.14, "HSE06": 0.15, "PBEsol": 0.13}], "agreement": {"margin": 0.1, "all methods": {"on_each_member's_sign": {"agree": 2, "disagree": 0}, "on_each_pair's_order": {"agree": 1, "disagree": 0}}, "HSE06 against r²SCAN": {"on_each_member's_sign": {"agree": 2, "disagree": 0}, "on_each_pair's_order": {"agree": 1, "disagree": 0}, "mean_difference": -0.01, "mean_absolute_difference_as_percent_of_the_mean_size": 2.8, "mean_absolute_difference_in_changes_between_members_as_percent_of_their_mean_size": 3.5}, "PBEsol against r²SCAN": {"on_each_member's_sign": {"agree": 2, "disagree": 0}, "on_each_pair's_order": {"agree": 1, "disagree": 0}, "mean_difference": -0.06, "mean_absolute_difference_as_percent_of_the_mean_size": 8.5, "mean_absolute_difference_in_changes_between_members_as_percent_of_their_mean_size": 8.8}}}]}